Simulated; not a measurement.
{"formula": "Zn5Co19O32", "space_group": "R3m", "property": "band gap", "method": {"name": "HSE06, without phonons or spin–orbit coupling", "program": "dft", "known_error": "In our tests on 44 magnetic insulators of 3d metals, HSE06 missed the measured gap, mostly an edge of absorption, by 0.7 eV on average, and was usually too wide."}, "notes": ["Excitations within a partly filled d shell can absorb light far below this gap.", "The remaining notes are on the crystal's structure and ground state.", "r²SCAN+U can choose the wrong magnetic order, or give one to a crystal that really has none."], "structure": {"cell": {"a": 5.71, "c": 55.937}, "sites": [["Zn", "3a", 0, 0, 0], ["Zn", "3a", 0, 0, 0.0624], ["Zn", "3a", 0, 0, 0.25], ["Zn", "3a", 0, 0, 0.5001], ["Zn", "3a", 0, 0, 0.5625], ["Co", "3a", 0, 0, 0.1562], ["Co", "3a", 0, 0, 0.3125], ["Co", "3a", 0, 0, 0.4063], ["Co", "3a", 0, 0, 0.6562], ["Co", "3a", 0, 0, 0.7499], ["Co", "3a", 0, 0, 0.8126], ["Co", "3a", 0, 0, 0.9062], ["Co", "9b", 0.1667, 0.8333, 0.1146], ["Co", "9b", 0.1666, 0.8334, 0.3645], ["Co", "9b", 0.1666, 0.8334, 0.6145], ["Co", "9b", 0.1666, 0.8334, 0.8646], ["O", "3a", 0, 0, 0.0971], ["O", "3a", 0, 0, 0.2153], ["O", "3a", 0, 0, 0.3472], ["O", "3a", 0, 0, 0.4653], ["O", "3a", 0, 0, 0.5972], ["O", "3a", 0, 0, 0.7152], ["O", "3a", 0, 0, 0.8473], ["O", "3a", 0, 0, 0.9653], ["O", "9b", 0.1482, 0.8518, 0.1783], ["O", "9b", 0.1481, 0.8519, 0.4282], ["O", "9b", 0.1482, 0.8518, 0.6782], ["O", "9b", 0.1482, 0.8518, 0.9282], ["O", "9b", 0.1853, 0.8147, 0.3009], ["O", "9b", 0.1853, 0.8147, 0.8009], ["O", "9b", 0.1851, 0.8149, 0.0509], ["O", "9b", 0.1852, 0.8148, 0.5509]], "relaxed_in": "r²SCAN+U (U = 2.3 eV on Co)", "starting_structure": "a calculated one from the Materials Project"}, "values": {"band_gap_eV": 3.49, "gap_type": null, "least_direct_gap_eV": null, "sizes_of_the_largest_moments_within_atomic_spheres_μB": {"Co": 2.48}}, "ground_state": {"method": "r²SCAN+U", "program": "dft", "energy_above_hull_meV_per_atom": 0, "band_gap_eV": 2.47, "magnetic_order": "antiferromagnetic"}, "notes_on_the_results": {"notes": ["Whether the gap is direct is left open, since the calculated cell, of 112 atoms, is nearly 4 copies of a smaller one, whose bands it folds together."]}, "run_times": {"this_property": ["HSE06 single point with band energies (112 atoms, 6 k-points, bands at 3 k-points, spin-polarised): 18 min on 32 vCPUs (Intel Xeon)."]}}